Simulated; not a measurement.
{"formula": "AgBi2TeS3", "space_group": "R-3m", "property": "electric field gradients and quadrupole couplings", "method": {"name": "r²SCAN+rVV10", "program": "dft", "known_error": "In our tests on 74 crystals, 83 quadrupole couplings of various elements lay typically 10% from the measured ones, and within 25% four times in five, though small ones can be far off."}, "notes": ["The gradients are for atoms at rest. Vzz is the tensor's principal value of largest size. A coupling is the size of eQVzz/h, for the isotope's tabulated quadrupole moment Q (Stone, IAEA, INDC(NDS)-0833, 2021, and for Bi arXiv:2503.19488). A site's number counts its element's sites in the structure's order. The gradients are calculated with harder PAW data than usual, which can change the gradients at elements other than Bi by about a tenth.", "Spin–orbit coupling is left out, which can move the gradients at and beside Bi and Te. In our tests it moved some heavy elements' by next to nothing, and Bi's in Bi₂Se₃ by over half."], "caution": "Some of these results are doubtful; see the notes after them.", "structure": {"cell": {"a": 8.098, "c": 20.146}, "sites": [["Ag", "6c", 0, 0, 0.4105], ["Bi", "3a", 0, 0, 0], ["Bi", "9d", 0.5, 0, 0.5], ["Te", "6c", 0, 0, 0.2665], ["S", "18h", 0.1579, 0.8421, 0.0877]], "relaxed_in": "r²SCAN+rVV10", "starting_structure": "a calculated one from the Alexandria database"}, "values": {"sites": {"Ag": {"Vzz_1e21_V_per_m2": 13.3, "asymmetry": 0.0}, "Bi1": {"Vzz_1e21_V_per_m2": -5.95, "asymmetry": 0.0, "Vzz_axis": "along c", "isotope": "209Bi", "quadrupole_coupling_size_MHz": 60.7, "highest_NQR_line_MHz": 10.1}, "Bi2": {"Vzz_1e21_V_per_m2": -20.1, "asymmetry": 0.2, "Vzz_axis": "towards a neighbouring Te", "isotope": "209Bi", "quadrupole_coupling_size_MHz": 205, "highest_NQR_line_MHz": 34.1}, "Te": {"Vzz_1e21_V_per_m2": 21.3, "asymmetry": 0.0}, "S": {"Vzz_1e21_V_per_m2": 2.19, "asymmetry": 0.38, "isotope": "33S", "quadrupole_coupling_size_MHz": 3.68, "highest_NQR_line_MHz": 1.88}}}, "ground_state": {"method": "r²SCAN+rVV10", "program": "dft", "energy_above_hull_meV_per_atom": 110, "magnetic_order": "none"}, "notes_on_the_results": {"notes": ["By Löwdin's projections, Bi1's p orbital along the axis of Vzz holds 0.72 electrons, and the two across it 0.70 each on average; Bi2's p orbital along the axis of Vzz holds 0.86 electrons, and the two across it 0.74 each on average. These counts move charge from anions to cations, so they compare only between sites with like neighbours, and to about 0.03 electron. In our tests an imbalance of under 0.2 electron followed the gradient poorly.", "At Ag, Te and S, a coarser mesh of k-points may change the gradient by up to a quarter, or by 0.04 × 10²¹ V/m² where it is small."]}, "run_times": {"this_property": ["r²SCAN+rVV10 single point with electric field gradients, 2 runs (14 atoms, 800 eV cutoff): 28 s (6×6×6 k-mesh) and 40 s (8×8×8 k-mesh) on 16 vCPUs (AMD EPYC).", "r²SCAN+rVV10 single point (14 atoms, 6×6×6 k-mesh): 15 s on 16 vCPUs (AMD EPYC).", "Together these used 22 vCPU-minutes."]}}